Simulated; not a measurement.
{"formula": "C3H6KO7P", "space_group": "P2_12_12_1", "property": "surface energy and band edges", "of": {"face": "(1 0 0)", "termination": "KHO (out of KHO2), with HO at 0.17 Å, HO (out of HC2O) at 0.78 Å, half a plane of O at 1.03 Å, P at 1.16 Å, 2 C (out of HC2O) at 1.37 Å, O at 1.71 Å, H at 1.80 Å, O (out of KHO2) at 2.19 Å and H2C at 2.36 Å beneath it as cut"}, "method": {"name": "r²SCAN+rVV10 on a slab, with HSE06 for the band edges that are marked so", "program": "dft", "known_error": "In our tests on ten faces, ionisation energies were on average 0.4 eV off in HSE06 and 0.8 in r²SCAN, and up to 1.1 and 1.7 too low (MgO), and seven faces' affinities 0.3 and 0.4 eV off on average, and up to 0.9 and 1.2; the surface energy is untested."}, "notes": ["The band edges are the crystal's own, and leave out the face's states in the gap.", "The cut isn't flat, but goes round some atoms.", "The cut breaks 13.1 K–O (2.67 to 3.26 Å) bonds per nm², besides 1.9 H···O (1.53 Å) hydrogen bonds, for the two new faces together.", "The slab is bare and stoichiometric. A learned potential (PET-OMat) chose its cut and starting positions, from which r²SCAN+rVV10 relaxed it, with its middle held. A reconstruction may have been missed.", "The remaining notes are on the crystal's structure and ground state.", "The gap in r²SCAN+rVV10 is typically 20 to 30% too narrow, by our tests."], "values": {"surface_energy_J_per_m2": 0.39, "ionisation_energy_eV": 5.58, "electron_affinity_eV": 0.26, "ionisation_energy_hse06_eV": 6.47, "electron_affinity_hse06_eV": -0.25, "filled_surface_states_above_valence_top_eV": 0.18, "tensile_surface_stress_averaged_over_directions_N_per_m": -0.1, "outer_atoms_move_out_from_slab_middle_A": {"O": -0.07, "K": -0.09, "H": -0.03}}, "structure": {"cell": {"a": 7.17, "b": 7.425, "c": 14.395}, "sites": [["K", "4a", 0.1004, 0.0029, 0.1837], ["H", "4a", 0.0652, 0.7125, 0.7018], ["H", "4a", 0.06, 0.5209, 0.9875], ["H", "4a", 0.1033, 0.0937, 0.3818], ["H", "4a", 0.1303, 0.7781, 0.5533], ["H", "4a", 0.1449, 0.8371, 0.9648], ["H", "4a", 0.2148, 0.4306, 0.5349], ["C", "4a", 0.0755, 0.7171, 0.8355], ["C", "4a", 0.2061, 0.7348, 0.9189], ["C", "4a", 0.2032, 0.5583, 0.9713], ["P", "4a", 0.2345, 0.2185, 0.9177], ["O", "4a", 0.0308, 0.1911, 0.8938], ["O", "4a", 0.0903, 0.1865, 0.6544], ["O", "4a", 0.1082, 0.2243, 0.395], ["O", "4a", 0.1266, 0.8753, 0.3573], ["O", "4a", 0.1581, 0.7332, 0.7542], ["O", "4a", 0.2114, 0.5733, 0.411], ["O", "4a", 0.2471, 0.831, 0.5238]], "relaxed_in": "r²SCAN+rVV10", "starting_structure": "a measured one from the Crystallography Open Database", "slab": {"atoms": 216, "thickness_A": 21.5, "surface_cell": {"a": 7.42, "b": 14.39, "gamma": 90.0}}}, "ground_state": {"method": "r²SCAN+rVV10", "program": "dft", "energy_above_hull_meV_per_atom": 125, "magnetic_order": "none"}, "run_times": {"this_property": ["The learned potential PET-OMat, first guess at the structure, which DFT may not use (72 atoms): 42 s on 4 vCPUs (AMD EPYC).", "The learned potential PET-OMat, screening and relaxations of candidate slabs, 6 runs: from 8 s (at most 128 atoms) to 25 min (at most 200 atoms, 5 faces) on 16 vCPUs (AMD EPYC), summing to 51 min.", "r²SCAN+rVV10 relaxation in a fixed cell, 6 runs (cell with vacuum): from 42 s (72 atoms, 9 k-points, 10 steps) to 3.2 min (216 atoms, 6 k-points, 11 steps) on 16 vCPUs, summing to 11 min.", "r²SCAN+rVV10 single point, 12 runs: from 13 s (72 atoms, 18 k-points) to 4.0 min (216 atoms, 6 k-points, cell with vacuum) on 16 vCPUs, summing to 14 min.", "r²SCAN+rVV10 single point with band energies, 4 runs: from 6 s (72 atoms, 8 k-points, bands at 1 k-point) to 2.5 min (216 atoms, 6 k-points, bands at 14 k-points, cell with vacuum) on 16 vCPUs, summing to 7.1 min.", "HSE06 single point with band energies (72 atoms, 8 k-points, bands at 1 k-point): 73 s on 32 vCPUs (Intel Xeon).", "HSE06 single point, 3 runs (cell with vacuum): from 2.0 min (72 atoms, 4 k-points) to 5.7 min (144 atoms, 2 k-points) on 16 vCPUs (Intel Xeon), summing to 12 min.", "Together these used 26 vCPU-hours.", "These runs were for 3 cuts of its faces together."]}}